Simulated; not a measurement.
{"formula": "Na3PaSn2S6", "space_group": "C2/m", "property": "spin–orbit splittings at the band edges", "method": {"name": "r²SCAN with spin–orbit coupling", "program": "dft", "known_error": "In our tests on 11 semiconductors with no atom heavier than tellurium, r²SCAN's split-off energies were typically 5% under the measured ones (in Carrier and Wei, arXiv:cond-mat/0403409), while its gaps are usually too narrow, and its spin splittings have had only one test against measurement (Sakano et al., arXiv:1205.3005)."}, "notes": ["The bands, and so the gap, were made self-consistent with spin–orbit coupling, with no atom moved.", "The crystal has an inversion, which with time reversal keeps every level twofold, so no band's spins are split.", "Coordinates of k are in the reciprocal axes of the conventional cell.", "The remaining notes are on the crystal's structure and ground state.", "Few compounds of Pa have been made, so a missing competing phase is likelier than usual.", "The gap in r²SCAN is typically 20 to 30% too narrow, by our tests.", "With spin–orbit coupling a gap in r²SCAN is usually too narrow, so it needn't be nearer the real one than the gap without."], "structure": {"cell": {"a": 7.142, "b": 12.379, "c": 6.895, "beta": 110.37}, "sites": [["Na", "2a", 0, 0, 0], ["Na", "4g", 0, 0.3268, 0], ["Pa", "2d", 0, 0.5, 0.5], ["Sn", "4h", 0, 0.1651, 0.5], ["S", "4i", 0.2662, 0, 0.7273], ["S", "8j", 0.2324, 0.3452, 0.7313]], "relaxed_in": "r²SCAN", "starting_structure": "a calculated one from the Alexandria database"}, "values": {"r²SCAN_gap_without_the_coupling_eV": 1.23, "r²SCAN_gap_with_the_coupling_eV": 1.06, "valence_top_at": "near k = (0.03, 0, 0.24)", "conduction_bottom_at": "near k = (0.67, 0, −0.08)", "valence_spin_splitting_meV": 0, "valence_spin_splitting_coefficient_α_eV_Å": 0, "conduction_spin_splitting_meV": 0, "conduction_spin_splitting_coefficient_α_eV_Å": 0}, "ground_state": {"method": "r²SCAN", "program": "dft", "energy_above_hull_meV_per_atom": 19, "magnetic_order": "none"}, "notes_on_the_results": {"notes": ["Without the coupling, neither edge is a threefold level that lies clear of the other bands, so no split-off energy is given."]}, "run_times": {"this_property": ["r²SCAN+SOC single point with band energies (12 atoms, 36 k-points, with a search for the band edges over many further k-points): 15 s on 16 vCPUs (AMD EPYC)."]}}